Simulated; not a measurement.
{"material": "rutile TiO₂ with 1 Sr for Ti and 2 Ta for Ti in 8 formula units, in the lowest arrangement found, stress-free", "wanted": "its energy against competing phases", "series": ["rutile TiO₂ with 1 Sr for Ti in 8 formula units, made neutral, in the lowest arrangement found, stress-free: what makes it neutral changes", "rutile TiO₂ with 1 M for Ti and 2 Ta for Ti in 8 formula units, in the lowest arrangement found, stress-free: M changes", "rutile TiO₂ with 1 Sr for Ti and 2 M for Ti in 8 formula units, in the lowest arrangement found, stress-free: M changes", "rutile TiO₂ with n times 1 Sr for Ti and 2 Ta for Ti, in the lowest arrangement found, stress-free: the share changes"], "method": "Plane-wave PAW DFT in VASP 6.6.1 (a patched build, r10 and r13), at 0 K and without spin, in a neutral periodic cell, Ti₅SrTa₂O₁₆. It has a cutoff of 600 eV, mostly the GW potentials, a correction for Pulay stress, and 16 k-points, moved a quarter of a step off Γ. The learned potential PET-MAD relaxed all 12 distinct arrangements of the added and missing atoms. It then searched for distortions from 202 shaken starts, and PBEsol relaxed its lowest 6 minima and went on from the lowest. The arrangements had two searches, of which the second and longer favoured symmetric ones, and replaced the first only if PBEsol put it 3 meV per formula unit lower. As the cell repeats, its added Ta and Sr atoms form an endless network of sites under 4.7 Å apart, with the arrangement that is lowest in r²SCAN+rVV10 and the LDA. As the cell repeats, its added Ta and Sr atoms form endless rows of sites under 4.7 Å apart, with the arrangement that is lowest in PBEsol. Each functional relaxed the atoms and the lattice itself, and went on downhill wherever a vibration at Γ was unstable, alone or with a strain, whose stiffness was taken from the learned potential. So only distortions with this cell's period were tried. PBEsol had put 2 other forms of the rutile cell, with up to 4.5% less volume, within 12 meV per formula unit of its own, so r²SCAN+rVV10 and the LDA then relaxed them too. Since the functionals then had different forms of the rutile cell, PBEsol relaxed another functional's form too. That gave no minimum of this phase over 0.5 meV per formula unit below the one that each functional already had, which may be such a form itself. Each functional's values are for the lowest minimum of this phase that it reached, to within 0.5 meV per formula unit, and any force constants that it takes from PBEsol are for PBEsol's own relaxation of that form or of its start. Each other phase has its own search and relaxations, in a cell and on a k-mesh of its own. The α-PbO₂-type cell had no test of its vibrations in DFT. HSE06's energies are for the r²SCAN+rVV10 structures, as PBEsol's on a fine k-mesh plus the hybrid's change from it on a coarse one. For the rutile cell it has the lower of two: on the form that r²SCAN+rVV10 kept, and on that functional's relaxation of the one that PBEsol had chosen.", "definitions": "A formula unit is that of the undoped host, TiO₂, with its share of any added or missing atoms. Energies have no zero-point or thermal part, and no surfaces. A cell's framework is the bonds of the cations on Ti's sites, up to 1.3 times each one's mean length. The cell counts as its phase while it keeps most of the ideal framework's bonds, gains few others, and keeps roughly its shape, so it may be tilted, distorted, or rebuilt around a dopant. Coordinations are Hoppe's effective ones.", "known_errors": ["Against measurements, where the first method is judged by marks that were set beforehand.", "The enthalpy from undoped rutile to anatase, brookite and α-PbO₂-type TiO₂, in r²SCAN+rVV10, PBEsol, the LDA and HSE06: 3 changes are off by 169%, 287%, 240% and 305% of their mean size (mark 50%); the sign is right in 0, 0, 0 and 0 of 3 (mark 100%). That misses.", "Every method here puts undoped anatase, brookite and α-PbO₂-type TiO₂ below rutile, though all three are measured to lie above it.", "In four cases, finer k-meshes moved these energies by up to 1.5 meV per formula unit (6% of that difference), and HSE06's by up to 4 meV (1% of that one).", "A doped cell is one arrangement, and not an average over them. So the arrangement, and the cell's shape, can decide the sign of a change, and of a trend with the share.", "The learned potential slightly favours polar forms. Of the first 135 cells that were searched again from another seed, two ended lower, by 1 and 4 meV per formula unit. "], "doubts": ["Some of these results are doubtful; see the notes after them."], "the anatase phase's energy over the rutile one's, in meV per formula unit": {"r²SCAN+rVV10": -85.6, "PBEsol": -114.6, "LDA": -109.5, "HSE06": -144.0, "methods_agree_on_the_sign": "yes"}, "the α-PbO₂-type phase's energy over the rutile one's, in meV per formula unit": {"r²SCAN+rVV10": -132.4, "PBEsol": -93.7, "LDA": -157.7, "HSE06": -53.2, "methods_agree_on_the_sign": "yes"}, "changes": {"from": "rutile TiO₂, stress-free", "the anatase phase's energy over the rutile one's, in meV per formula unit": {"r²SCAN+rVV10": -81.3, "PBEsol": -51.8, "LDA": -74.9, "HSE06": -52.7, "methods_agree_on_the_sign": "yes"}, "the α-PbO₂-type phase's energy over the rutile one's, in meV per formula unit": {"r²SCAN+rVV10": -105.8, "PBEsol": -71.3, "LDA": -129.2, "HSE06": -47.0, "methods_agree_on_the_sign": "yes"}}, "each_phase_in_r²SCAN+rVV10": {"rutile": {"space_group": "Cm", "a_b_c_A": [4.769, 4.769, 3.094], "volume_per_formula_unit_A3": 35.12, "mean_bond_A_and_coordination": {"Ti": [1.919, 4.9], "Ta": [1.98, 5.7], "Sr": [2.334, 5.9]}, "framework's_bonds": {"ideal": 48, "lost": 3, "new": 0}, "largest_shift_from_an_ideal_site_A": 0.42, "HSE06_gap_eV": 3.73}, "anatase": {"space_group": "P1", "a_b_c_A": [3.778, 3.81, 10.566], "volume_per_formula_unit_A3": 38.0, "mean_bond_A_and_coordination": {"Ti": [1.932, 5.5], "Ta": [1.974, 5.9], "Sr": [2.406, 5.7]}, "framework's_bonds": {"ideal": 48, "lost": 1, "new": 0}, "largest_shift_from_an_ideal_site_A": 0.84, "HSE06_gap_eV": 3.68}, "α-PbO₂-type": {"space_group": "C2", "a_b_c_A": [4.656, 5.543, 5.045], "volume_per_formula_unit_A3": 32.47, "mean_bond_A_and_coordination": {"Ta": [2.03, 6.5], "Ti": [1.943, 5.5], "Sr": [2.445, 7.4]}, "framework's_bonds": {"ideal": 48, "lost": 0, "new": 4}, "largest_shift_from_an_ideal_site_A": 0.84, "HSE06_gap_eV": 4.17}}, "notes_on_the_results": {"doubts": ["The rutile cell ends in another form in PBEsol than in r²SCAN+rVV10 and the LDA, so their values are for different structures, in which some distances differ by about 2.0 Å or more, even at one volume.", "The α-PbO₂-type cell is partly rebuilt, since its framework has 4 bonds that the ideal phase lacks.", "HSE06's energy for the rutile cell isn't for the form that r²SCAN+rVV10 kept, but for another of that functional's relaxed forms, which HSE06 puts 18 meV per formula unit lower."]}, "run_times": ["a search with the learned potential PET-MAD, 3 runs (24 atoms): 106 to 168 s each on 16 vCPUs (AMD EPYC).", "a search with the learned potential PET-MAD, 3 runs (24 atoms): 212 to 282 s each on 32 vCPUs (AMD EPYC).", "PBEsol relaxation in VASP, 22 runs (24 atoms): 103 to 908 s each on 16 vCPUs (AMD EPYC, Intel Xeon).", "PBEsol forces on displaced atoms in VASP, 22 runs (24 atoms): 840 to 1,856 s each on 16 vCPUs (AMD EPYC, Intel Xeon).", "r²SCAN+rVV10 relaxation in VASP, 13 runs (24 atoms): 315 to 1,436 s each on 16 vCPUs (AMD EPYC, Intel Xeon).", "PBEsol permittivity and Born charges by perturbation theory in VASP, 4 runs (24 atoms): 561 to 1,448 s each on 16 vCPUs (AMD EPYC, Intel Xeon).", "r²SCAN+rVV10 forces on displaced atoms in VASP, 20 runs (24 atoms): 703 to 1,617 s each on 16 vCPUs (AMD EPYC, Intel Xeon).", "LDA relaxation in VASP, 8 runs (24 atoms): 134 to 1,213 s each on 16 vCPUs (AMD EPYC, Intel Xeon).", "LDA forces on displaced atoms in VASP, 14 runs (24 atoms): 201 to 1,072 s each on 16 vCPUs (AMD EPYC, Intel Xeon).", "r²SCAN+rVV10 relaxation under constant forces in VASP, 4 runs (24 atoms): 797 to 2,269 s each on 16 vCPUs (AMD EPYC, Intel Xeon).", "r²SCAN+rVV10 levels on a fine mesh in VASP (24 atoms): 706 s on 16 vCPUs (AMD EPYC).", "PBEsol relaxation under constant forces in VASP, 2 runs (24 atoms): 394 to 445 s each on 16 vCPUs (AMD EPYC).", "PBEsol levels on a fine mesh in VASP, 5 runs (24 atoms): 199 to 433 s each on 16 vCPUs (AMD EPYC, Intel Xeon).", "LDA permittivity and Born charges by perturbation theory in VASP (24 atoms): 1,402 s on 16 vCPUs (AMD EPYC).", "LDA relaxation under constant forces in VASP, 2 runs (24 atoms): 628 to 670 s each on 16 vCPUs (AMD EPYC).", "LDA levels on a fine mesh in VASP (24 atoms): 566 s on 16 vCPUs (AMD EPYC).", "HSE06 single point in VASP, 4 runs (24 atoms): 1,016 to 1,752 s each on 32 vCPUs (AMD EPYC, Intel Xeon).", "dielectric-dependent hybrid single point in VASP (24 atoms): 662 s on 32 vCPUs (Intel Xeon)."]}